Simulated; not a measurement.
{"formula": "Sr2CaPt7Si2", "space_group": "R-3m", "property": "electric field gradients and quadrupole couplings", "method": {"name": "r²SCAN", "program": "dft", "known_error": "These runs use's own PAW data, which differ from the ground state's."}, "notes": ["The gradients are for atoms at rest. Vzz is the tensor's principal value of largest size. A coupling is the size of eQVzz/h, for the isotope's tabulated quadrupole moment Q (Stone, IAEA, INDC(NDS)-0833, 2021). A site's number counts its element's sites in the structure's order.", "Spin–orbit coupling is left out, which can move the gradients at and beside Pt. In our tests it moved some heavy elements' by next to nothing, and Bi's in Bi₂Se₃ by over half."], "caution": "Some of these results are doubtful; see the notes after them.", "values": {"sites": {"Sr": {"Vzz_1e21_V_per_m2": -0.25, "asymmetry": 0.0, "isotope": "87Sr", "quadrupole_coupling_size_MHz": 1.81, "highest_NQR_line_MHz": 0.302}, "Ca": {"Vzz_1e21_V_per_m2": 1.66, "asymmetry": 0.0, "isotope": "43Ca", "quadrupole_coupling_size_MHz": 1.63, "highest_NQR_line_MHz": 0.35}, "Pt1": {"Vzz_1e21_V_per_m2": -22.0, "asymmetry": 0.0, "Vzz_axis": "along c"}, "Pt2": {"Vzz_1e21_V_per_m2": -16.5, "asymmetry": 0.23, "Vzz_axis": "at 34° to its shortest bond (to Si)"}, "Si": {"Vzz_1e21_V_per_m2": -3.05, "asymmetry": 0.0}}}, "structure": {"cell": {"a": 5.609, "c": 24.697}, "sites": [["Sr", "6c", 0, 0, 0.1416], ["Ca", "3a", 0, 0, 0], ["Pt", "3b", 0, 0, 0.5], ["Pt", "18h", 0.165, 0.835, 0.4052], ["Si", "6c", 0, 0, 0.3317]], "relaxed_in": "r²SCAN", "starting_structure": "a guess, made by putting other elements into another crystal's structure, and relaxing or resizing it with learned potentials"}, "ground_state": {"method": "r²SCAN", "program": "dft", "energy_above_hull_meV_per_atom": 10, "magnetic_order": "none"}, "notes_on_the_results": {"notes": ["By Löwdin's projections in the DFT code, Pt1's d orbitals hold 9.10 electrons, and dxy + dx²−y² − (dxz + dyz)/2 − dz² is +0.11, with z along the axis of Vzz; Pt2's d orbitals hold 9.01 electrons, and dxy + dx²−y² − (dxz + dyz)/2 − dz² is +0.13, with z along the axis of Vzz. These counts move charge from anions to cations, so they compare only between sites with like neighbours, and to about 0.03 electron. A positive imbalance makes Vzz more positive, but uneven p orbitals, which aren't counted, often outweigh it.", "The gradient at Pt1 and Pt2 is what is left of large parts that cancel.", "At Sr, Ca and Si, a coarser mesh of k-points may change the gradient by up to a quarter, or by 0.04 × 10²¹ V/m² where it is small.", "We haven't compared a gradient at Pt1 and Pt2 with measurement, so the known error doesn't cover it."]}, "run_times": {"this_property": ["r²SCAN single point with electric field gradients (12 atoms, 864 k-points): 79 s on 4 vCPUs (Intel Xeon).", "r²SCAN single point with electric field gradients on a coarser k-mesh as a check (12 atoms, 392 k-points): 43 s on 4 vCPUs (Intel Xeon).", "r²SCAN single point (12 atoms, 392 k-points): 25 s on 4 vCPUs (AMD EPYC).", "Together these used 9.8 vCPU-minutes."]}}